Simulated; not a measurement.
{"material": "amorphous Nb₀.₈Si₀.₂O₂.₀₆N₀.₂₃ on GaN", "family": "amorphous insulators on GaN and silicon carbide", "design": {"channel": "GaN", "host": "Nb", "guest": "Si", "share": 0.2, "nitrogen": 0.1}, "what": "one cell of amorphous Nb₀.₈Si₀.₂O₂.₀₆N₀.₂₃", "formula": "Nb25N7O64Si6", "method": "Quenched from the melt with the learned potential PET-MAD, which also gave the vibrations, and relaxed with its cell in r²SCAN (our DFT code). The gap with vibrations is from one snapshot, so its difference from the gap at rest is noisy. A gap is at Γ. It passes over one filled level for every 20 anions, and up to as many empty ones that are spread over fewer than ten atoms. The optical permittivity is from r²SCAN in VASP.", "check_against_measurements": {"summary": "Barriers for holes were compared with 18 photoemission values from three groups, mostly of simple oxides on GaN. A change of insulator within one group's values was 0.63 eV off, against 1.03 eV for predicting no change, but among the metal oxides alone it was hardly better than predicting no change. Barriers for electrons failed the same check (1.6 eV off, no better than no change), and oxynitrides, the interface's own dipole and the other properties are unchecked.", "properties": {"barrier for holes": {"bar": "missed, with an error in a change of 0.63 eV, where 0.5 was allowed and predicting no change gives 1.03", "least_change_taken_as_resolved": "0.65 eV"}}, "failed": {"barrier for electrons": "an error in a change of 1.63 eV, against a bar of 0.50 and 1.60 for predicting no change"}}, "known_limit": "Against 12 measured cases on GaN and SiC, ten of this method's conduction edges were within about 0.8 eV, as often high as low. MgO's was about 3 eV too low, and that of an oxide of Al and Ti 1.5 eV too high. So a change in the barrier for electrons between insulators was no better than predicting none.", "caveats": ["By our own rule, a cell is partly crystallised if its cations' strongest Bragg peak is over half a perfect crystal's. Glassy ones have 0.15 to 0.4 of it, and some lie between.", "The hybrid's gaps of these glasses can miss those of real films by about 2 eV either way. Silica's is 9.9 eV against a measured 8.9 (Afanas'ev and Stesmans, 2000), and MgO's barriers on GaN are 2.3 eV for holes and 0.1 for electrons, against a measured 1.2 and 2.8 (Supardan and colleagues, 2019)."], "quench_ps": 13.8, "partly_crystallised": false, "gap_ev": {"r2scan": 3.097, "hse06": 3.979, "dielectric_dependent_pbe0": 5.114, "dielectric_dependent_pbe0_with_vibrations": 4.77}, "cations": {"Nb": {"anions_around": 5.56, "median_bond_angstrom": 1.981}, "Si": {"anions_around": 4.0, "median_bond_angstrom": 1.625}}, "largest_force_left_ev_angstrom": 0.041, "structure_from_learned_potential": {"lattice_angstrom": [[12.327, 0.0, 0.0], [0.0, 12.327, 0.0], [0.0, 0.0, 12.327]], "sites_fractional": [["Nb", 0.8998, 0.5517, 0.7597], ["Nb", 0.9708, 0.4979, 0.2143], ["O", 0.7637, 0.3204, 0.266], ["O", 0.9718, 0.5958, 0.0893], ["Si", 0.0775, 0.4422, 0.5864], ["O", 0.4478, 0.9468, 0.365], ["O", 0.0316, 0.7734, 0.0553], ["Nb", 0.1332, 0.9791, 0.7124], ["O", 0.2622, 0.6077, 0.3497], ["O", 0.1135, 0.8719, 0.6059], ["Nb", 0.2814, 0.147, 0.0955], ["N", 0.9127, 0.1714, 0.1411], ["O", 0.7302, 0.0478, 0.9273], ["O", 0.1599, 0.5133, 0.1439], ["Si", 0.2129, 0.8714, 0.2004], ["Nb", 0.3078, 0.1832, 0.6544], ["O", 0.9082, 0.3874, 0.0984], ["O", 0.8374, 0.9439, 0.165], ["O", 0.153, 0.451, 0.8605], ["O", 0.7545, 0.3342, 0.6024], ["Nb", 0.2428, 0.22, 0.4123], ["O", 0.0451, 0.5901, 0.3142], ["O", 0.6636, 0.4883, 0.4426], ["O", 0.2764, 0.2939, 0.5556], ["O", 0.4497, 0.2059, 0.6852], ["O", 0.3731, 0.0259, 0.106], ["O", 0.3448, 0.3318, 0.8133], ["N", 0.3829, 0.2679, 0.1403], ["Nb", 0.4734, 0.9587, 0.2092], ["O", 0.5203, 0.6535, 0.0193], ["Nb", 0.7988, 0.282, 0.1258], ["Nb", 0.2205, 0.329, 0.9026], ["N", 0.292, 0.0908, 0.522], ["Nb", 0.3069, 0.9793, 0.4142], ["Si", 0.1416, 0.5919, 0.4039], ["O", 0.5081, 0.4596, 0.884], ["O", 0.9474, 0.2417, 0.7725], ["O", 0.1678, 0.9303, 0.0916], ["N", 0.5441, 0.4255, 0.658], ["Si", 0.9248, 0.3032, 0.8857], ["Nb", 0.6022, 0.7088, 0.1346], ["O", 0.3047, 0.6555, 0.0674], ["O", 0.2604, 0.1634, 0.9514], ["O", 0.765, 0.5585, 0.6876], ["Nb", 0.5335, 0.2376, 0.1552], ["O", 0.6234, 0.2588, 0.8175], ["O", 0.6381, 0.5692, 0.2156], ["O", 0.9626, 0.4937, 0.6261], ["O", 0.0566, 0.313, 0.5993], ["O", 0.1729, 0.4937, 0.6636], ["Nb", 0.2868, 0.4022, 0.1724], ["O", 0.1927, 0.3166, 0.0687], ["Nb", 0.6619, 0.1797, 0.9457], ["Nb", 0.6782, 0.4527, 0.2975], ["O", 0.4792, 0.6938, 0.2562], ["O", 0.336, 0.6029, 0.835], ["Nb", 0.877, 0.7222, 0.0106], ["O", 0.1287, 0.6929, 0.4872], ["N", 0.1043, 0.9107, 0.8435], ["Nb", 0.4111, 0.5548, 0.9524], ["O", 0.1399, 0.1448, 0.1605], ["O", 0.9846, 0.0513, 0.9938], ["O", 0.5261, 0.1619, 0.0048], ["O", 0.8164, 0.2595, 0.9457], ["O", 0.0326, 0.6373, 0.7558], ["O", 0.2637, 0.3485, 0.3097], ["O", 0.0341, 0.2829, 0.9585], ["Nb", 0.8373, 0.0352, 0.0605], ["Si", 0.1956, 0.7767, 0.5628], ["Nb", 0.1812, 0.602, 0.7709], ["O", 0.8376, 0.5079, 0.277], ["O", 0.8549, 0.6487, 0.8789], ["O", 0.3862, 0.5132, 0.192], ["O", 0.119, 0.4771, 0.4668], ["O", 0.8885, 0.8729, 0.9654], ["N", 0.7519, 0.7177, 0.0898], ["O", 0.1075, 0.1938, 0.4091], ["O", 0.3239, 0.4391, 0.9982], ["O", 0.0493, 0.0989, 0.6621], ["O", 0.3438, 0.8413, 0.2012], ["Nb", 0.0502, 0.9173, 0.9825], ["Nb", 0.039, 0.2574, 0.1245], ["Nb", 0.3398, 0.6652, 0.2256], ["O", 0.562, 0.3525, 0.2605], ["O", 0.1907, 0.9299, 0.3153], ["O", 0.0412, 0.3584, 0.2421], ["O", 0.1704, 0.2385, 0.7594], ["O", 0.7179, 0.1374, 0.1049], ["N", 0.5727, 0.8631, 0.1544], ["O", 0.2685, 0.0388, 0.7283], ["Nb", 0.6844, 0.4533, 0.5974], ["Nb", 0.5026, 0.3421, 0.772], ["O", 0.1761, 0.7423, 0.2011], ["O", 0.1496, 0.6502, 0.9244], ["Nb", 0.1377, 0.6487, 0.0707], ["O", 0.2889, 0.8441, 0.4995], ["Si", 0.0523, 0.2264, 0.697], ["O", 0.3052, 0.1114, 0.3139], ["O", 0.5385, 0.1046, 0.2273], ["O", 0.2324, 0.712, 0.673], ["O", 0.9074, 0.4307, 0.8496], ["O", 0.6489, 0.3157, 0.0639]]}, "structure_after_r2scan": {"lattice_angstrom": [[12.558, -0.09, 0.002], [-0.09, 12.166, 0.073], [0.002, 0.073, 12.124]], "sites_fractional": [["Nb", 0.9058, 0.5538, 0.7536], ["Nb", 0.964, 0.4985, 0.2138], ["O", 0.7564, 0.3168, 0.2694], ["O", 0.9681, 0.5986, 0.0885], ["Si", 0.0779, 0.44, 0.5831], ["O", 0.4501, 0.9557, 0.37], ["O", 0.032, 0.7791, 0.0571], ["Nb", 0.1406, 0.9804, 0.7063], ["O", 0.2638, 0.5951, 0.3376], ["O", 0.1213, 0.867, 0.6035], ["Nb", 0.2739, 0.1421, 0.1073], ["N", 0.9085, 0.1674, 0.1493], ["O", 0.7315, 0.0428, 0.922], ["O", 0.1604, 0.5145, 0.1366], ["Si", 0.2152, 0.8732, 0.2056], ["Nb", 0.3094, 0.1928, 0.6678], ["O", 0.903, 0.3861, 0.1009], ["O", 0.8355, 0.9382, 0.1658], ["O", 0.1503, 0.4473, 0.8606], ["O", 0.7506, 0.3388, 0.6142], ["Nb", 0.2428, 0.2251, 0.4137], ["O", 0.0463, 0.5896, 0.3104], ["O", 0.6607, 0.4847, 0.4451], ["O", 0.2775, 0.2966, 0.5589], ["O", 0.4527, 0.2086, 0.6824], ["O", 0.3739, 0.0276, 0.1129], ["O", 0.3387, 0.3147, 0.8076], ["N", 0.3783, 0.2672, 0.138], ["Nb", 0.4758, 0.9636, 0.2143], ["O", 0.5171, 0.6574, 0.0182], ["Nb", 0.7963, 0.277, 0.1293], ["Nb", 0.2133, 0.3231, 0.9051], ["N", 0.2878, 0.091, 0.5267], ["Nb", 0.3086, 0.9851, 0.4173], ["Si", 0.1454, 0.587, 0.3964], ["O", 0.4995, 0.4532, 0.8972], ["O", 0.9468, 0.236, 0.7728], ["O", 0.1752, 0.936, 0.0938], ["N", 0.5453, 0.4331, 0.6685], ["Si", 0.9247, 0.3013, 0.8854], ["Nb", 0.6054, 0.7123, 0.131], ["O", 0.2979, 0.6689, 0.0622], ["O", 0.2496, 0.157, 0.9607], ["O", 0.7724, 0.5659, 0.6825], ["Nb", 0.5274, 0.2396, 0.1509], ["O", 0.6227, 0.2613, 0.8201], ["O", 0.6424, 0.5759, 0.2165], ["O", 0.9649, 0.4926, 0.619], ["O", 0.0552, 0.3093, 0.596], ["O", 0.1723, 0.4898, 0.6614], ["Nb", 0.2841, 0.4039, 0.1646], ["O", 0.1869, 0.3113, 0.0752], ["Nb", 0.6647, 0.1739, 0.9454], ["Nb", 0.6759, 0.4532, 0.2975], ["O", 0.4775, 0.6876, 0.2554], ["O", 0.332, 0.5959, 0.8434], ["Nb", 0.8793, 0.7258, 0.0074], ["O", 0.1406, 0.689, 0.4802], ["N", 0.1046, 0.9176, 0.8417], ["Nb", 0.408, 0.5516, 0.9644], ["O", 0.1327, 0.1406, 0.1714], ["O", 0.9898, 0.0572, 0.0002], ["O", 0.5294, 0.157, 0.0057], ["O", 0.8179, 0.2556, 0.9464], ["O", 0.0387, 0.6359, 0.7486], ["O", 0.2677, 0.3538, 0.3077], ["O", 0.0309, 0.283, 0.9623], ["Nb", 0.8399, 0.029, 0.0577], ["Si", 0.2032, 0.7739, 0.5596], ["Nb", 0.1841, 0.5989, 0.7706], ["O", 0.8351, 0.5076, 0.2795], ["O", 0.8646, 0.6538, 0.874], ["O", 0.3889, 0.5179, 0.155], ["O", 0.1217, 0.4711, 0.4611], ["O", 0.8939, 0.8803, 0.9641], ["N", 0.748, 0.7206, 0.0759], ["O", 0.11, 0.1996, 0.4056], ["O", 0.3138, 0.4269, 0.9894], ["O", 0.0497, 0.0942, 0.6569], ["O", 0.3441, 0.8418, 0.2099], ["Nb", 0.0555, 0.9245, 0.9851], ["Nb", 0.0347, 0.2526, 0.1315], ["Nb", 0.3419, 0.6688, 0.2197], ["O", 0.5591, 0.3599, 0.2545], ["O", 0.1914, 0.9344, 0.3194], ["O", 0.0387, 0.3606, 0.2435], ["O", 0.1626, 0.2362, 0.763], ["O", 0.7222, 0.1296, 0.1015], ["N", 0.5711, 0.8648, 0.1587], ["O", 0.2717, 0.0446, 0.7341], ["Nb", 0.6837, 0.4591, 0.6032], ["Nb", 0.501, 0.3403, 0.7781], ["O", 0.1751, 0.7443, 0.2045], ["O", 0.1456, 0.6551, 0.9209], ["Nb", 0.1366, 0.6538, 0.0695], ["O", 0.2966, 0.8425, 0.4977], ["Si", 0.0494, 0.2215, 0.6957], ["O", 0.3047, 0.1184, 0.3117], ["O", 0.5431, 0.1108, 0.2311], ["O", 0.24, 0.7087, 0.6717], ["O", 0.9106, 0.4303, 0.8465], ["O", 0.6515, 0.3109, 0.0634]]}, "run_times": ["r²SCAN and HSE06 on the channel's crystal in our DFT code (4 atoms): 11 s on 16 vCPUs (Intel Xeon).", "melt, quench and vibrations of the glass with PET-MAD, 6 runs (102 atoms): 1,861 to 2,656 s each on 4 vCPUs (AMD EPYC).", "r²SCAN relaxation of the glass in our DFT code, 5 runs (102 atoms): 194 to 635 s each on 16 vCPUs (AMD EPYC).", "levels of the glass in our DFT code, once with HSE06 and twice with dielectric-dependent PBE0, 5 runs (102 atoms): 323 to 523 s each on 16 vCPUs (AMD EPYC).", "r²SCAN relaxation of the glass in our DFT code, with no result: 286 s on 16 vCPUs (AMD EPYC).", "melt and quench of the insulator on the channel with PET-MAD, 10 runs (288 atoms): 863 to 3,225 s each on 16 vCPUs (AMD EPYC, Intel Xeon).", "r²SCAN relaxation of the stack in our DFT code, 10 runs (378 atoms): 411 to 920 s each on 16 vCPUs (AMD EPYC, Intel Xeon)."]}